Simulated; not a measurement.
{"formula": "CaCo2(PO4)2", "space_group": "C2/c", "property": "band gap", "method": {"name": "HSE06, without phonons or spin–orbit coupling", "program": "dft", "known_error": "In our tests on 44 magnetic insulators of 3d metals, HSE06 missed the measured gap, mostly an edge of absorption, by 0.7 eV on average, and was usually too wide."}, "notes": ["The least direct gap is taken within one spin.", "Excitations within a partly filled d shell can absorb light far below this gap.", "Coordinates of k are in the reciprocal axes of the conventional cell.", "The remaining notes are on the crystal's structure and ground state.", "r²SCAN+U can choose the wrong magnetic order, or give one to a crystal that really has none."], "caution": "The crystal's structure or ground state is in some doubt; see the notes after the results.", "values": {"band_gap_eV": 4.42, "gap_type": "between opposite spins", "valence_top_at": "Γ", "conduction_bottom_at": "zone-boundary point k = (0.5, 0.5, 0)", "least_direct_gap_eV": 4.55, "least_direct_gap_at": "zone-boundary point k = (0.5, 0.5, 0)", "sizes_of_the_largest_moments_within_atomic_spheres_μB": {"Co": 2.64}}, "structure": {"cell": {"a": 16.36, "b": 5.072, "c": 17.438, "beta": 119.32}, "sites": [["Ca", "8f", 0.1657, 0.1614, 0.1493], ["Co", "4c", 0.25, 0.25, 0], ["Co", "4e", 0, 0.0504, 0.25], ["Co", "8f", 0.0923, 0.1993, 0.4615], ["P", "8f", 0.0169, 0.2948, 0.6084], ["P", "8f", 0.2127, 0.2198, 0.3689], ["O", "8f", 0.0281, 0.403, 0.116], ["O", "8f", 0.0623, 0.1544, 0.6982], ["O", "8f", 0.0878, 0.2207, 0.9471], ["O", "8f", 0.0715, 0.1854, 0.564], ["O", "8f", 0.1104, 0.2286, 0.3512], ["O", "8f", 0.2217, 0.309, 0.2902], ["O", "8f", 0.229, 0.0869, 0.5537], ["O", "8f", 0.2467, 0.4413, 0.1012]], "relaxed_in": "r²SCAN+U (U = 2.3 eV on Co)", "starting_structure": "a calculated one from the Materials Project"}, "ground_state": {"method": "r²SCAN+U", "program": "dft", "energy_above_hull_meV_per_atom": 6, "band_gap_eV": 3.26, "magnetic_order": "ferrimagnetic", "kind_of_order_is_decided_in_this_method": false}, "notes_on_the_results": {"notes": ["The valence top is in the majority spin, and the conduction bottom in the other.", "The remaining notes are on the crystal's structure and ground state.", "The crystal's relaxation moved far from the starting structure.", "The crystal lies 6 meV per atom above another structure of this formula, one built by analogy with a form of CaZn₂P₂O₈, in space group P-1.", "The magnetic order is undecided, since the lowest states are too close to rank with confidence.", "The gap depends on the order: in r²SCAN+U and on the same k-points, another state, with opposed spins and no net moment, has a gap that is 0.10 eV wider."]}, "run_times": {"this_property": ["HSE06 single point with band energies (52 atoms, 15 k-points, bands at 5 k-points, spin-polarised): 2.2 min on 32 vCPUs (AMD EPYC)."]}}